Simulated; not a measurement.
{"formula": "Rb3NdTm2Te6", "space_group": "C2/m", "property": "relaxed structure and formation energy", "method": {"name": "r²SCAN+rVV10", "program": "our DFT code"}, "notes": ["A learned potential took the relaxation's first steps, and DFT finished it. No distortion of lower symmetry was looked for, except any that an order of spins or orbitals brings, so the crystal may be unstable against one.", "The hull is built from a list of measured and predicted phases of these elements, in the same method. Most of those were relaxed by a learned potential and then loosely by DFT, which in a few left the potential's cell as it was.", "A label such as Rb1 counts that element's sites, in the structure's order.", "The formation energy is relative to bcc Rb, double hcp Nd, hcp Tm (taken without spin, though weak 5d moments would lower that metal by about 25 meV per atom in r²SCAN with 4f frozen) and trigonal Te.", "Our list of phases has no other structure of this formula, so none was compared.", "Nd and Tm are calculated as trivalent, with their 4f electrons held in the core, so those moments and levels are left out. Their PAW files are pslibrary's, regenerated with an added f projector that was set by agreement with VASP.", "Holding 4f in the core leaves false steps in formation energy from one lanthanide to the next. The energy above the hull mostly cancels these steps. A frozen 4f shell overstates the lanthanides' contraction. In our r²SCAN tests against measured cells, insulators' volumes were typically 2% too large with Pr or Nd and 1 to 2% too small with Dy to Tm, against 0.5% too large with Y, La or Lu. Tm's empty 4f level may really lie below the conduction band, and narrow the gap.", "The gap in r²SCAN+rVV10 is typically 20 to 30% too narrow, by our tests."], "structure": {"cell": {"a": 7.777, "b": 13.471, "c": 8.825, "beta": 107.1}, "sites": [["Rb", "2a", 0, 0, 0], ["Rb", "4g", 0, 0.337, 0], ["Nd", "2d", 0, 0.5, 0.5], ["Tm", "4h", 0, 0.1672, 0.5], ["Te", "4i", 0.2228, 0, 0.7008], ["Te", "8j", 0.2396, 0.328, 0.7024]], "relaxed_in": "r²SCAN+rVV10", "before_relaxation": {"source": "a calculated one from the Alexandria database", "space_group": "C2/m", "cell": {"a": 7.863, "b": 13.62, "c": 8.948, "beta": 107.06}, "sites": [["Rb", "2a", 0, 0, 0], ["Rb", "4g", 0, 0.3361, 0], ["Nd", "2d", 0, 0.5, 0.5], ["Tm", "4h", 0, 0.167, 0.5], ["Te", "4i", 0.2227, 0, 0.6988], ["Te", "8j", 0.2385, 0.3282, 0.6998]]}}, "values": {"formation_energy_eV_per_atom": -1.634, "energy_above_hull_meV_per_atom": 2, "band_gap_eV": 1.58, "gap_is_direct": false, "least_direct_gap_eV": 2.19, "density_g_per_cm3": 5.65, "volume_Å3_per_atom": 36.82, "magnetic_order_without_4f_moments": "none", "dimensions_of_bonding": 3, "is_polar": false, "nearest_neighbours_Å": {"Tm–Te": 3.07, "Nd–Te": 3.17, "Rb–Te": 3.56}, "neighbours": {"Rb1": "6 Te (2 at 3.56 and 4 at 3.64 Å) [RbTe₆ octahedron, angles 76 to 104°]", "Rb2": "6 Te (2 at 3.58, 2 at 3.62 and 2 at 3.64 Å) [RbTe₆ octahedron, angles 75 to 105°]", "Nd": "6 Te at 3.17 Å [NdTe₆ octahedron, angles 86 to 94°]", "Tm": "6 Te at 3.07 Å [TmTe₆ octahedron, angles 86 to 92°]", "Te1": "2 Tm at 3.07 Å, 1 Nd at 3.17 Å and 3 Rb (1 at 3.56 and 2 at 3.62 Å)", "Te2": "2 Tm at 3.07 Å, 1 Nd at 3.17 Å and 3 Rb (1 at 3.58 and 2 at 3.64 Å)"}, "lowest_mixture_of_other_formulas": [{"formula": "RbTmTe2", "space_group": "P6_3/mmc", "share_of_atoms": 0.667, "formation_energy_eV_per_atom": -1.619, "structure_is_by_analogy": true}, {"formula": "RbNdTe2", "space_group": "R-3m", "share_of_atoms": 0.333, "formation_energy_eV_per_atom": -1.672, "structure_is_from": "the Materials Project"}], "energy_above_that_mixture_meV_per_atom": 2}, "notes_on_the_results": {"notes": ["Through its 6 Te, Nd shares edges with 6 Tm. Through its 6 Te, Tm shares edges with 3 Nd and 3 Tm. That count leaves out Rb.", "No moments survive from a start with parallel spins.", "The band gap is indirect, from Γ to the zone-boundary point k = (0, 1, 0). The least direct gap lies at a point near k = (0, 0.89, 0). The calculation leaves out spin–orbit coupling, which may narrow its gap. In our tests on 257 tellurides, it took 0.2 eV off the gap in the median, and up to 0.6. Here k is in the reciprocal axes of the conventional cell.", "A further run with spin–orbit coupling gave no result, since in it the electrons did not reach self-consistency."], "on_the_method": {"known_error": "On compounds with a large volume per atom in our tests, it missed measured formation enthalpies by 0.06 eV per atom and volumes by 1.7% on average. Its competing phases and elements may have used any of our builds. Put on one zero, their energies agreed within 0.13 meV per atom in nine of ten, but about one magnetic run in fifty ended in another state."}}, "run_times": {"relaxation_and_ground_state": ["The learned potential PET-OMat, first guess at the structure, which DFT may not use (12 atoms): 8 s on 4 vCPUs (AMD EPYC).", "Our DFT code, r²SCAN+rVV10 single point (12 atoms, 3×3×3 k-mesh, spin-polarised): 24 s on 4 vCPUs (Intel Xeon).", "Our DFT code, r²SCAN+rVV10 relaxation, 2 runs (12 atoms): 13 s (3×3×3 k-mesh, 5 steps) and 22 s (100 k-points, 2 steps) on 16 vCPUs (Intel Xeon).", "Our DFT code, r²SCAN+rVV10 single point with band energies, 3 runs (12 atoms, 3×3×3 k-mesh): from 13 s (bands at 66 k-points) to 15 s (bands at 39 k-points) on 16 vCPUs (Intel Xeon), summing to 41 s.", "Our DFT code, r²SCAN+rVV10 single point with band energies (12 atoms, 3×3×3 k-mesh, bands at 9 k-points): 24 s on 4 vCPUs (Intel Xeon)."]}}